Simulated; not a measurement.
{"formula": "Mg2Pt2Sn", "space_group": "Immm", "property": "Mössbauer parameters", "of": {"nucleus": "119Sn"}, "method": {"name": "r²SCAN", "program": "dft", "known_error": "In our tests its isomer shifts missed 27 measured ones by 0.12 mm/s on average, and its splittings were typically a quarter off, and too large for tin(II)."}, "notes": ["The parameters are for atoms at rest. Velocities are for the γ ray of 23.87 keV. The splitting has the sign of eQVzz, for the excited level's tabulated quadrupole moment Q of −132 mb (Stone, IAEA, INDC(NDS)-0833, 2021).", "The isomer shift is against CaSnO₃ or SnO₂, from the density at the nucleus by a straight line that is fitted to the measured shifts of 27 sites. How well it ranks similar crystals hasn't been tested.", "Spin–orbit coupling is left out, which can move the gradients at and beside Pt and Sn. In our tests it moved some heavy elements' by next to nothing, and Bi's in Bi₂Se₃ by over half."], "caution": "The crystal's structure or ground state is in some doubt; see the notes after the results.", "structure": {"cell": {"a": 4.367, "b": 5.573, "c": 7.695}, "sites": [["Mg", "4i", 0, 0, 0.3079], ["Pt", "4g", 0, 0.2653, 0], ["Sn", "2b", 0, 0.5, 0.5]], "relaxed_in": "r²SCAN", "starting_structure": "a guess, made by putting other elements into a known structure and scaling its cell"}, "values": {"sites": {"Sn": {"isomer_shift_mm_per_s": 1.73, "quadrupole_splitting_mm_per_s": -2.43, "Vzz_1e21_V_per_m2": 27.9, "asymmetry": 0.55, "Vzz_axis": "along c"}}}, "ground_state": {"method": "r²SCAN", "program": "dft", "energy_above_hull_meV_per_atom": 114, "magnetic_order": "none"}, "notes_on_the_results": {"notes": ["By Löwdin's projections, Sn's valence shell holds 1.60 s and 3.34 p electrons, of which the p orbital along the axis of Vzz holds 1.02 electrons, and the two across it 1.16 each on average. These counts move charge from anions to cations, so they compare only between sites with like neighbours, and to about 0.03 electron. In our tests an imbalance of under 0.2 electron followed the gradient poorly. In a few test crystals an s electron was worth about +3.6 mm/s of shift, and a p electron −0.4.", "The remaining notes are on the crystal's structure and ground state.", "Another structure of this formula, one from our own calculations in space group P3m1, lies 91 meV per atom below the crystal."]}, "run_times": {"this_property": ["r²SCAN single point with electric field gradients (5 atoms, 4,320 k-points): 18 s on 16 vCPUs (AMD EPYC).", "r²SCAN single point with electric field gradients (5 atoms, 2,025 k-points): 19 s on 4 vCPUs (AMD EPYC).", "r²SCAN single point (5 atoms, 1,152 k-points): 19 s on 4 vCPUs (AMD EPYC).", "Together these used 7.3 vCPU-minutes."]}}